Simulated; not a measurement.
{"formula": "Cr(N2H5)2(SO4)2", "space_group": "P-1", "property": "infrared spectrum", "method": {"name": "r²SCAN+rVV10, from the harmonic vibrations at Γ and the Born charges, with those charges from Berry phases, and with the electronic permittivity in HSE06", "program": "dft", "known_error": "In our tests of r²SCAN on 200 measured infrared and Raman lines of 41 crystals, half of the frequencies were within 1.6% and nine in ten within 7%, soft ones worst, but no intensity was compared with a measurement; none of those tests was on a magnet."}, "notes": ["In our tests HSE06's electronic permittivity was 5% below the measured one in MnO, and 7 to 25% below PBEsol+U's in four oxides.", "By symmetry, the optical modes are 36Ag, seen in Raman spectra alone; and 36Au, seen in infrared spectra alone.", "Only a few kinds of bond are examined in naming a mode's motion, so it may also stretch others.", "The lines are at their harmonic, transverse frequencies. Stability away from Γ wasn't calculated. Intensities are areas, averaged over directions and for a mole of the formula as it's written. A relative one has the largest as 100, and is null where symmetry forbids the line. Only the main shares of the kinetic energy are given.", "Harmonic stretches of bonds to H lie several per cent above the real ones.", "The remaining notes are on the crystal's structure and ground state.", "Without a U, the gap in r²SCAN+rVV10 of a compound with moments on an open d shell can be several times too narrow.", "r²SCAN+rVV10 can choose the wrong magnetic order, or give one to a crystal that really has none."], "caution": "Some of these results are doubtful; see the notes after them.", "structure": {"cell": {"a": 5.473, "b": 5.623, "c": 7.176, "alpha": 92.65, "beta": 103.06, "gamma": 97.25}, "sites": [["Cr", "1a", 0, 0, 0], ["N", "2i", 0.0738, 0.8249, 0.2579], ["N", "2i", 0.2769, 0.6803, 0.279], ["H", "2i", 0.083, 0.2872, 0.7256], ["H", "2i", 0.1238, 0.9413, 0.3784], ["H", "2i", 0.2456, 0.5574, 0.1632], ["H", "2i", 0.2929, 0.5936, 0.4053], ["H", "2i", 0.4442, 0.7954, 0.2866], ["S", "2i", 0.3412, 0.7417, 0.7731], ["O", "2i", 0.1307, 0.7241, 0.8782], ["O", "2i", 0.2938, 0.5212, 0.6413], ["O", "2i", 0.3283, 0.9553, 0.6603], ["O", "2i", 0.4131, 0.2443, 0.0887]], "relaxed_in": "r²SCAN+rVV10", "starting_structure": "a measured one from the Crystallography Open Database"}, "values": {"infrared_active_lines": 36, "strongest_line_cm-1": 3071, "its_intensity_km_per_mol": 2886, "total_intensity_km_per_mol": 18168, "highest_polar_longitudinal_frequency_cm-1": 3437, "lines": [{"frequency_cm-1": 80, "symmetry": "Ag", "relative_intensity": null, "raman_active": true, "kinetic_energy": "O 55%, S 25%, N 16%", "motion": "shifts SO₄ groups"}, {"frequency_cm-1": 94, "symmetry": "Au", "relative_intensity": 0, "raman_active": false, "kinetic_energy": "O 73%, Cr 17%", "motion": "turns SO₄ groups"}, {"frequency_cm-1": 107, "symmetry": "Ag", "relative_intensity": null, "raman_active": true, "kinetic_energy": "O 56%, S 26%, N 16%", "motion": "shifts SO₄ groups"}, {"frequency_cm-1": 122, "symmetry": "Ag", "relative_intensity": null, "raman_active": true, "kinetic_energy": "O 81%", "motion": "turns SO₄ groups"}, {"frequency_cm-1": 126, "symmetry": "Au", "relative_intensity": 4, "raman_active": false, "kinetic_energy": "O 76%", "motion": "turns SO₄ groups"}, {"frequency_cm-1": 140, "symmetry": "Au", "relative_intensity": 2, "raman_active": false, "kinetic_energy": "Cr 45%, O 45%"}, {"frequency_cm-1": 140, "symmetry": "Ag", "relative_intensity": null, "raman_active": true, "kinetic_energy": "O 82%"}, {"frequency_cm-1": 163, "symmetry": "Ag", "relative_intensity": null, "raman_active": true, "kinetic_energy": "O 72%, N 20%", "motion": "turns SO₄ groups"}, {"frequency_cm-1": 164, "symmetry": "Au", "relative_intensity": 2, "raman_active": false, "kinetic_energy": "O 34%, Cr 34%, N 20%"}, {"frequency_cm-1": 168, "symmetry": "Au", "relative_intensity": 6, "raman_active": false, "kinetic_energy": "O 58%, Cr 23%"}, {"frequency_cm-1": 205, "symmetry": "Ag", "relative_intensity": null, "raman_active": true, "kinetic_energy": "N 56%, O 23%", "motion": "shifts N₂H₅ groups"}, {"frequency_cm-1": 227, "symmetry": "Au", "relative_intensity": 9, "raman_active": false, "kinetic_energy": "N 51%, O 18%"}, {"frequency_cm-1": 228, "symmetry": "Ag", "relative_intensity": null, "raman_active": true, "kinetic_energy": "O 57%, N 30%"}, {"frequency_cm-1": 232, "symmetry": "Ag", "relative_intensity": null, "raman_active": true, "kinetic_energy": "N 61%, H 20%"}, {"frequency_cm-1": 243, "symmetry": "Au", "relative_intensity": 10, "raman_active": false, "kinetic_energy": "N 49%, H 34%", "motion": "turns N₂H₅ groups"}, {"frequency_cm-1": 252, "symmetry": "Au", "relative_intensity": 8, "raman_active": false, "kinetic_energy": "N 54%, O 20%, H 18%"}, {"frequency_cm-1": 256, "symmetry": "Ag", "relative_intensity": null, "raman_active": true, "kinetic_energy": "N 41%, O 31%, H 23%"}, {"frequency_cm-1": 286, "symmetry": "Au", "relative_intensity": 3, "raman_active": false, "kinetic_energy": "N 39%, O 24%, Cr 17%"}, {"frequency_cm-1": 295, "symmetry": "Ag", "relative_intensity": null, "raman_active": true, "kinetic_energy": "N 51%, O 30%, H 16%"}, {"frequency_cm-1": 354, "symmetry": "Au", "relative_intensity": 8, "raman_active": false, "kinetic_energy": "Cr 43%, O 29%, N 20%"}, {"frequency_cm-1": 411, "symmetry": "Ag", "relative_intensity": null, "raman_active": true, "kinetic_energy": "N 67%, H 31%", "motion": "turns N₂H₅ groups"}, {"frequency_cm-1": 416, "symmetry": "Au", "relative_intensity": 5, "raman_active": false, "kinetic_energy": "H 70%, O 19%"}, {"frequency_cm-1": 424, "symmetry": "Ag", "relative_intensity": null, "raman_active": true, "kinetic_energy": "H 80%", "motion": "turns N₂H₅ groups"}, {"frequency_cm-1": 439, "symmetry": "Ag", "relative_intensity": null, "raman_active": true, "kinetic_energy": "O 94%", "motion": "bends SO₄ groups"}, {"frequency_cm-1": 444, "symmetry": "Au", "relative_intensity": 0, "raman_active": false, "kinetic_energy": "O 53%, H 22%, N 17%"}, {"frequency_cm-1": 468, "symmetry": "Ag", "relative_intensity": null, "raman_active": true, "kinetic_energy": "O 96%", "motion": "bends SO₄ groups"}, {"frequency_cm-1": 474, "symmetry": "Au", "relative_intensity": 1, "raman_active": false, "kinetic_energy": "O 76%", "motion": "bends SO₄ groups"}, {"frequency_cm-1": 484, "symmetry": "Au", "relative_intensity": 2, "raman_active": false, "kinetic_energy": "O 47%, N 28%"}, {"frequency_cm-1": 595, "symmetry": "Ag", "relative_intensity": null, "raman_active": true, "kinetic_energy": "O 73%, S 23%", "motion": "bends SO₄ groups"}, {"frequency_cm-1": 596, "symmetry": "Au", "relative_intensity": 5, "raman_active": false, "kinetic_energy": "O 71%, S 22%", "motion": "bends SO₄ groups"}, {"frequency_cm-1": 601, "symmetry": "Au", "relative_intensity": 7, "raman_active": false, "kinetic_energy": "O 75%, S 20%", "motion": "bends SO₄ groups"}, {"frequency_cm-1": 607, "symmetry": "Ag", "relative_intensity": null, "raman_active": true, "kinetic_energy": "O 79%, S 20%", "motion": "bends SO₄ groups"}, {"frequency_cm-1": 620, "symmetry": "Ag", "relative_intensity": null, "raman_active": true, "kinetic_energy": "H 53%, O 32%"}, {"frequency_cm-1": 628, "symmetry": "Au", "relative_intensity": 12, "raman_active": false, "kinetic_energy": "O 47%, H 29%", "motion": "bends SO₄ groups"}, {"frequency_cm-1": 643, "symmetry": "Ag", "relative_intensity": null, "raman_active": true, "kinetic_energy": "O 48%, H 35%", "motion": "bends SO₄ groups"}, {"frequency_cm-1": 662, "symmetry": "Au", "relative_intensity": 1, "raman_active": false, "kinetic_energy": "H 50%, O 34%"}, {"frequency_cm-1": 960, "symmetry": "Au", "relative_intensity": 14, "raman_active": false, "kinetic_energy": "O 92%", "motion": "stretches S–O"}, {"frequency_cm-1": 962, "symmetry": "Ag", "relative_intensity": null, "raman_active": true, "kinetic_energy": "O 89%", "motion": "stretches S–O"}, {"frequency_cm-1": 1011, "symmetry": "Ag", "relative_intensity": null, "raman_active": true, "kinetic_energy": "N 45%, O 31%"}, {"frequency_cm-1": 1020, "symmetry": "Au", "relative_intensity": 9, "raman_active": false, "kinetic_energy": "N 86%", "motion": "stretches N–N"}, {"frequency_cm-1": 1030, "symmetry": "Au", "relative_intensity": 60, "raman_active": false, "kinetic_energy": "O 61%, S 37%", "motion": "stretches S–O antisymmetrically"}, {"frequency_cm-1": 1039, "symmetry": "Ag", "relative_intensity": null, "raman_active": true, "kinetic_energy": "N 45%, O 28%, S 19%"}, {"frequency_cm-1": 1076, "symmetry": "Au", "relative_intensity": 67, "raman_active": false, "kinetic_energy": "O 50%, S 40%", "motion": "stretches S–O antisymmetrically"}, {"frequency_cm-1": 1083, "symmetry": "Ag", "relative_intensity": null, "raman_active": true, "kinetic_energy": "O 44%, S 36%, H 19%", "motion": "stretches S–O antisymmetrically"}, {"frequency_cm-1": 1092, "symmetry": "Au", "relative_intensity": 50, "raman_active": false, "kinetic_energy": "H 52%, O 22%, S 16%", "motion": "bends N₂H₅ groups"}, {"frequency_cm-1": 1142, "symmetry": "Ag", "relative_intensity": null, "raman_active": true, "kinetic_energy": "O 46%, S 39%", "motion": "stretches S–O antisymmetrically"}, {"frequency_cm-1": 1147, "symmetry": "Au", "relative_intensity": 19, "raman_active": false, "kinetic_energy": "H 43%, O 29%, S 25%"}, {"frequency_cm-1": 1151, "symmetry": "Ag", "relative_intensity": null, "raman_active": true, "kinetic_energy": "H 65%, O 16%", "motion": "bends N₂H₅ groups"}, {"frequency_cm-1": 1196, "symmetry": "Au", "relative_intensity": 2, "raman_active": false, "kinetic_energy": "H 78%", "motion": "bends N₂H₅ groups"}, {"frequency_cm-1": 1200, "symmetry": "Ag", "relative_intensity": null, "raman_active": true, "kinetic_energy": "H 74%", "motion": "bends N₂H₅ groups"}, {"frequency_cm-1": 1354, "symmetry": "Ag", "relative_intensity": null, "raman_active": true, "kinetic_energy": "H 74%, N 25%", "motion": "bends N₂H₅ groups"}, {"frequency_cm-1": 1364, "symmetry": "Au", "relative_intensity": 2, "raman_active": false, "kinetic_energy": "H 75%, N 24%", "motion": "bends N₂H₅ groups"}, {"frequency_cm-1": 1450, "symmetry": "Au", "relative_intensity": 0, "raman_active": false, "kinetic_energy": "H 81%, N 18%", "motion": "bends N₂H₅ groups"}, {"frequency_cm-1": 1456, "symmetry": "Ag", "relative_intensity": null, "raman_active": true, "kinetic_energy": "H 81%, N 19%", "motion": "bends N₂H₅ groups"}, {"frequency_cm-1": 1550, "symmetry": "Au", "relative_intensity": 11, "raman_active": false, "kinetic_energy": "H 88%", "motion": "bends N₂H₅ groups"}, {"frequency_cm-1": 1552, "symmetry": "Ag", "relative_intensity": null, "raman_active": true, "kinetic_energy": "H 88%", "motion": "bends N₂H₅ groups"}, {"frequency_cm-1": 1607, "symmetry": "Ag", "relative_intensity": null, "raman_active": true, "kinetic_energy": "H 97%", "motion": "bends N₂H₅ groups"}, {"frequency_cm-1": 1614, "symmetry": "Au", "relative_intensity": 2, "raman_active": false, "kinetic_energy": "H 96%", "motion": "bends N₂H₅ groups"}, {"frequency_cm-1": 1659, "symmetry": "Au", "relative_intensity": 2, "raman_active": false, "kinetic_energy": "H 97%", "motion": "bends N₂H₅ groups"}, {"frequency_cm-1": 1666, "symmetry": "Ag", "relative_intensity": null, "raman_active": true, "kinetic_energy": "H 96%", "motion": "bends N₂H₅ groups"}, {"frequency_cm-1": 1677, "symmetry": "Ag", "relative_intensity": null, "raman_active": true, "kinetic_energy": "H 97%", "motion": "bends N₂H₅ groups"}, {"frequency_cm-1": 1679, "symmetry": "Au", "relative_intensity": 8, "raman_active": false, "kinetic_energy": "H 97%", "motion": "bends N₂H₅ groups"}, {"frequency_cm-1": 3065, "symmetry": "Ag", "relative_intensity": null, "raman_active": true, "kinetic_energy": "H 92%", "motion": "stretches N–H"}, {"frequency_cm-1": 3071, "symmetry": "Au", "relative_intensity": 100, "raman_active": false, "kinetic_energy": "H 93%", "motion": "stretches N–H"}, {"frequency_cm-1": 3079, "symmetry": "Ag", "relative_intensity": null, "raman_active": true, "kinetic_energy": "H 93%", "motion": "stretches N–H"}, {"frequency_cm-1": 3098, "symmetry": "Au", "relative_intensity": 99, "raman_active": false, "kinetic_energy": "H 93%", "motion": "stretches N–H"}, {"frequency_cm-1": 3252, "symmetry": "Au", "relative_intensity": 48, "raman_active": false, "kinetic_energy": "H 94%", "motion": "stretches N–H"}, {"frequency_cm-1": 3254, "symmetry": "Ag", "relative_intensity": null, "raman_active": true, "kinetic_energy": "H 94%", "motion": "stretches N–H"}, {"frequency_cm-1": 3398, "symmetry": "Au", "relative_intensity": 19, "raman_active": false, "kinetic_energy": "H 93%", "motion": "stretches N–H"}, {"frequency_cm-1": 3399, "symmetry": "Ag", "relative_intensity": null, "raman_active": true, "kinetic_energy": "H 93%", "motion": "stretches N–H"}, {"frequency_cm-1": 3419, "symmetry": "Ag", "relative_intensity": null, "raman_active": true, "kinetic_energy": "H 93%", "motion": "stretches N–H"}, {"frequency_cm-1": 3421, "symmetry": "Au", "relative_intensity": 31, "raman_active": false, "kinetic_energy": "H 93%", "motion": "stretches N–H"}]}, "ground_state": {"method": "r²SCAN+rVV10", "program": "dft", "energy_above_hull_meV_per_atom": 143, "magnetic_order": "antiferromagnetic"}, "notes_on_the_results": {"notes": ["The second strongest line, at 3098 cm⁻¹, is 99% as strong as the strongest, so a small error could make them change places.", "The Born charges, as means over directions and each element's atoms, are 2.03 for Cr, −0.47 for N, 0.51 for H, 3.57 for S and −1.55 for O. A line's dipole needn't follow from the mean Born charges, since their principal values run from 1.70 to 2.44 for Cr, from −0.77 to −0.09 for N, from 0.21 to 1.26 for H and from −2.78 to −0.89 for O."]}, "run_times": {"this_property": ["r²SCAN+rVV10 finite-difference Γ-point phonons with their ground state (50 atoms, 40 k-points, spin-polarised): 40 min on 16 vCPUs (Intel Xeon).", "r²SCAN+rVV10 single point with Berry-phase polarisation, 76 runs (50 atoms, 4×4×4 k-mesh, spin-polarised): 21 s to 1.7 min each on 16 vCPUs (Intel Xeon), summing to 85 min.", "HSE06 single point (50 atoms, 12 k-points, spin-polarised): 47 s on 16 vCPUs (Intel Xeon).", "HSE06 DFPT permittivity and Born charges with their ground state (50 atoms, 12 k-points, further k-points of its own for the field's response, spin-polarised): 8.4 min on 32 vCPUs (Intel Xeon).", "Together these used 38 vCPU-hours."]}}